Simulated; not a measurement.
{"material": "amorphous Sb₂₉Se₇₁", "family": "infrared chalcogenide glasses", "design": {"base": "Se", "second": "Sb", "second_percent": 29, "third": null, "third_percent": 0, "fourth": null, "fourth_percent": 0}, "nominal_atomic_percent": {"Sb": 29.0, "Se": 71.0}, "method": "A learned potential (a NEP) made 4 melts of about 100 atoms at 1400 K. The DFT code then cooled them on r²SCAN+rVV10's own forces, from 1200 to 300 K at 14 K/ps under 0.3 GPa, at Γ, with large-core PAW datasets, a cutoff of 300 eV, a smearing of 0.15 eV, steps of 10 fs and a loose convergence of the electrons. It then relaxed the atoms and the volume at 0 K, with its usual datasets. The load was chosen to bring six trial glasses near their measured densities when a learned potential cooled them. So fast a quench leaves more disorder than a real glass has, and the composition may really crystallise or unmix. The DFT code calculated the cells in r²SCAN+rVV10 at Γ, without spin. A cell counts as relaxed if no force is over 0.15 eV/Å. A learned potential proposes how the ions follow a strain or a field, and directions in which it slides are pinned. That can leave one cell's modulus a fifth too high. The moduli are Voigt's averages, an upper bound. Neighbours are counted within 0.4 Å of the sum of their covalent radii but not across four-membered rings, and their means are over the atoms. The mean bond length averages each kind of bond's median. The formation energy is from the elements' crystals, in the same build and at the same cutoff but on their own k-meshes, with no correction. The electrons' responses are plain r²SCAN's. ε∞ and the Born charges are by perturbation theory, on a shifted 2×2×2 mesh. The spectrum is the DFT code's, of independent electrons on a 2×2×2 mesh, with the empty bands raised by HSE06's shift. Tauc's line is fitted where α is 100,000 to 400,000 per cm. The index is at 1550 nm, from that spectrum alone. The index leaves out the defects' absorption, below the Tauc gap or under 0.25 eV in r²SCAN. From that cut up to the foot of the range of Tauc's fit, or to 0.2 eV above the cut if that is higher, ε₂ is capped by a curve of Tauc's form, (1 − cut/E)², which is scaled to meet the spectrum there, so that ε₂ falls to zero with no step. That shape is a choice. The index's standard error holds the cut and the cap still. A nearly gapless cell's index can be a fifth from the others'. In plain r²SCAN the mean gap of the cells is 1.26 eV at Γ, but 1.16 eV on the spectrum's mesh, so a gap at Γ can overstate a cell's band gap.", "check_against_measurements": "None of these values has been checked against measurements.", "density_g_per_cm3": {"mean": 4.902, "standard_error": 0.021, "cells": 4}, "youngs_modulus_gpa": null, "refractive_index": {"mean": 3.032, "standard_error": 0.023, "cells": 4}, "static_dielectric_constant": {"mean": 19.948, "standard_error": 1.049, "cells": 4}, "tauc_gap_ev": {"mean": 1.429, "standard_error": 0.03, "cells": 4}, "mean_coordination": {"mean": 2.33, "standard_error": 0.018, "cells": 4}, "mean_bond_length_angstrom": {"mean": 2.562, "standard_error": 0.001, "cells": 4}, "formation_energy_ev_per_atom": {"mean": -0.107, "standard_error": 0.001, "cells": 4}, "reuss_lower_bound_on_youngs_modulus_gpa": null, "neighbours": {"Sb": {"Se": {"number": 3.06, "median_distance_angstrom": 2.623}}, "Se": {"Sb": {"number": 1.25, "median_distance_angstrom": 2.623}, "Se": {"number": 0.782, "median_distance_angstrom": 2.366}}}, "spectrum": {"note": "Near and below the gap it includes the defect states that so fast a quench leaves. There one cell's transition can dominate, and so coarse a mesh can exaggerate it.", "photon_energy_ev": [0.4, 0.9, 1.4, 1.9, 2.4, 2.9, 3.4, 3.9, 4.4], "epsilon_2": [0.0, 0.0, 0.004, 1.883, 6.746, 9.955, 11.53, 11.952, 11.259]}, "each_cells_hse06_gap_between_levels_at_gamma_ev": [1.799, 1.771, 1.643, 1.595], "hse06_shift_of_the_spectrum_ev": 0.452, "each_cells_refractive_index": [2.999, 2.997, 3.095, 3.036], "notes_on_the_results": {"why_null": "Values of youngs_modulus_gpa and reuss_lower_bound_on_youngs_modulus_gpa that aren't known to be sound are left out.", "remarks": ["HSE06's highest filled and lowest empty levels at Γ may be a defect's.", "HSE06's shift is how much further apart it puts the six levels on each side of the gap, on average, than r²SCAN does.", "Tauc's line is fitted to the cells' mean r²SCAN spectrum of independent electrons, raised by HSE06's shift, where α is 100,000 to 400,000 cm⁻¹.", "The cells that have a spectrum have a mean density of 4.902 g/cm³.", "The index depends on the place and the shape of its cut. With a linear ramp from 0.2 eV below the cut to 0.2 eV above it, in place of the cap, it would be 3.032."]}, "run_times": ["melt and quench on a learned NEP in LAMMPS, and an anneal on PET-MAD-S 1.6, of which only 4 hot melts are used here, 6 runs (97 to 103 atoms): 684 to 1,301 s each on 4 vCPUs (AMD EPYC, Intel Xeon).", "r²SCAN+rVV10 dynamics in the DFT code, for one of a quench's four stages, 16 runs (97 to 103 atoms): 2,446 to 9,288 s each on 16 vCPUs (AMD EPYC, Intel Xeon).", "r²SCAN+rVV10 relaxation, 4 runs (97 to 103 atoms): 114 to 489 s each on 8 vCPUs (Intel Xeon).", "r²SCAN+rVV10 elastic constants in the DFT code, with the ions' moves proposed by the learned potential PET-MAD-S 1.6, 4 runs (97 to 103 atoms): 211 to 526 s each on 16 vCPUs (AMD EPYC, Intel Xeon).", "r²SCAN optical spectrum and HSE06 levels in the DFT code, 4 runs (97 to 103 atoms): 168 to 490 s each on 16 vCPUs (Intel Xeon).", "r²SCAN response to a field in the DFT code, 4 runs (97 to 103 atoms): 324 to 826 s each on 16 vCPUs (AMD EPYC, Intel Xeon).", "r²SCAN+rVV10 force constants in the DFT code, along moves proposed by the learned potential PET-MAD-S 1.6, 4 runs (97 to 103 atoms): 162 to 596 s each on 16 vCPUs (AMD EPYC, Intel Xeon)."]}